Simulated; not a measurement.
{"title": "HCOOH breaking the Si–O back bond of (*O)₂SiF₂, on α-quartz SiO₂(0001) with 9.7 geminal silanols per nm²", "sort": "cleavage of a back bond", "process": "chemical etching, by neutral molecules or atoms in a vacuum, with no ions, light or solvent", "equation": "(*O)₂SiF₂ + HCOOH(g) → (*O)SiF₂(OCHO) + *OH", "notation": "A star marks an atom that is bound to the rest of the solid, a dot a dangling bond, and (g) one molecule or atom in the gas.", "surface": "α-quartz SiO₂(0001) with 9.7 geminal silanols per nm². On the reacting Si atom, F and F took the place of OH and OH.", "molecules": ["HCOOH, formic acid"], "series": [{"series": "A molecule breaks one of a surface atom's bonds (the proton's relay: none; the surface: α-quartz SiO₂(0001) with 9.7 geminal silanols per nm²; the site: 1; the bond: to *O (a back bond); the atom's end groups: F₂; the atom's bonds to the solid: 2)", "what_changes": "the etchant", "here": "HCOOH"}, {"series": "A molecule breaks one of a surface atom's bonds (the etchant: HCOOH; the proton's relay: none; the surface: α-quartz SiO₂(0001) with 9.7 geminal silanols per nm²; the site: 1; the bond: to *O (a back bond); the atom's bonds to the solid: 2)", "what_changes": "the atom's end groups", "here": "F₂"}, {"series": "A molecule breaks one of a surface atom's bonds (the etchant: HCOOH; the proton's relay: none; the surface: α-quartz SiO₂(0001) with 9.7 geminal silanols per nm²; the site: 1; the atom's end groups at first: F₂; the kind of bond: one to the solid; the earlier steps' gas: HF)", "what_changes": "the number of earlier steps on that atom", "here": "0, (*O)₂SiF₂, bond to *O (a back bond)"}], "method": {"slab": "The slab was cut from the bulk crystal, with five planes of Si. Its lowest layers are held at the bulk's places, and their cut bonds are capped with OH. Its top was annealed with the learned potential PET-MAD-S 1.6, and r²SCAN+rVV10 then chose among several forms. For this record DFT relaxed all but the 56 held atoms of the slab's 145 (Si₃₅H₂₆O₈₂F₂), in a periodic cell of 12.88 by 12.88 Å at 120° (1.44 nm²) that is 25 Å high.", "dft": "Plane-wave PAW DFT, with a cutoff of 570 eV (around which the plane waves fade out), the Γ point alone, Gaussian smearing of 0.01 eV and a dipole correction. Each gas is one molecule in a box, at the same cutoff. Structures were converged on r²SCAN+rVV10's own forces, to 0.03 eV/Å unless a doubt says otherwise, by our optimiser, in which a learned potential only chooses the next point. Each energy is then a single point with a search for lower electronic states, magnetic ones included. The values in HSE06-D3(BJ), rev-vdW-DF2, RPBE and ωB97M-V are such single points on r²SCAN+rVV10's structures, and not those methods' own minima or saddles. RPBE has no dispersion term, so can put a state that dispersion binds, as it does a large adsorbed molecule, far too high.", "search": "Paths were searched with the potential PET-MAD (PET-MAD-S 1.6, learned from r²SCAN without spin), with D3(BJ) added. From 2 choices of reacting atoms it relaxed 154 poses with the bonds half made, tried to climb from 8 of them to saddles, and drove the bonds from 16 other starts, and found 22 paths, repeats included. 6 of the lowest paths were then tried in DFT. The record gives one that runs downhill from the gas if there is one, and otherwise the lowest, preferring those without side reactions. Each saddle has a negative curvature in DFT, and was followed down on both sides. A lower path, or another reaction altogether, may exist. Any barrier between the gas and the path's start wasn't searched for in DFT. Beside those counts, a second search from 24 new starts, with another learned potential, offered DFT two further paths. The lowest product was also sought by a second search, from new starts.", "clusters": "A value “on a cluster” is the slab's in ωB97M-V, plus the named method's less ωB97M-V's on CH6F2O4Si2, which is cut from each structure around the reacting atoms, with H on its 4 cut bonds. A gas is its own cluster. Those runs are the DFT code's, all-electron and scalar-relativistic, with the functionals in x2c-TZVPPall with added diffuse functions, and with no counterpoise correction. CCSD(T) is on restricted Hartree–Fock orbitals, with a frozen core and frozen natural orbitals, in x2c-TZVPPall, and MP2 adds the step to x2c-QZVPPall with diffuse functions, without extrapolating. Whatever the cluster leaves out, such as most of a molecule's binding by dispersion, stays the hybrid's. As a test of the cut, the change from r²SCAN+rVV10 to ωB97M-V in the barrier differs by 0.05 eV between cluster and slab, or 3% of that value. The lowest product has a cluster of its own, around its reacting atoms and any other changed bonds, which is cut from the surface before the step too. No test of that cut is given.", "zero_point_terms": "They are harmonic, from the vibrations of 11 atoms at and around the reacting bonds, with all the others held.", "warnings": "The optimiser's points go through the program's interface for dynamics, which can warn of a trajectory's energy whenever the search jumps to an unrelated structure. A real change of electronic state at a given structure shows against its single point, and is then listed as a doubt."}, "known_errors": ["Where 17 saddles from the same search were set against experiments, mostly for small molecules on silicon and metals, r²SCAN+rVV10's energy from the gas was off by 0.38 eV on average (70% of their mean size), and too low in 16. Against seven measured activation energies of eliminations from silanes, halodisilanes and germanes in the gas, r²SCAN+rVV10 with zero-point terms was off by 0.18 eV on average (8%), and missed our mark on the changes between like reactions (0.28 eV off, or about 100% of their mean size). On those molecules ωB97M-V (7%) and CCSD(T) (5%) met our marks. The highest step of one atom's removal didn't predict the measured activation energies of eight whole etches of Si and SiO₂, and missed our mark. Three of those, all by halogens or their atoms, had a stage for which no path to a stable product was found, and the other five were off by 0.8 eV on average (about 80%).", "In a random 44 steps with a whole barrier, a harder search from another seed moved that by a mean 0.04 eV (3%), and lowered no highest saddle by over 0.05 eV, but in two it found only a barrier 0.3 or 0.5 eV (5 or 48%) higher. Of eight with a partial or stray path, it lowered one by 1.05 eV (75% of those barriers' mean). Of 11 with no barrier, it gave a saddle in one. ", "Energies are electronic ones, extrapolated to no smearing, with no zero-point, thermal or entropy terms and no spin–orbit coupling. They hold for this slab and coverage, and the slab's size wasn't varied for this case."], "reacting_bonds": {"mechanism_searched": "The reacting Si atom gains OCHO, and the O atom from which it parts gains H.", "site_and_mechanism": "directly", "bonds_to_form": ["Si85–O148", "O78–H149"], "bonds_to_break": ["O146–H149", "Si85–O78"]}, "outcome": "One saddle was found on the path.", "values": [{"quantity": "barrier", "definition": "The energy of the saddle less that of the adsorbed complex. The path itself starts 0.22 eV above the latter, and no barrier between those two was calculated.", "eV": {"r²SCAN+rVV10": 1.8, "CCSD(T) on a cluster": 1.93, "HSE06-D3(BJ)": 1.96, "rev-vdW-DF2": 1.89, "RPBE": 2.23, "ωB97M-V": 1.84}, "agreement": "The slab's 4 methods with dispersion span 0.16 eV, or 9% of r²SCAN+rVV10's value.", "zero_point_term_to_add_eV": {"r²SCAN+rVV10": -0.04}}, {"quantity": "saddle's energy from the gas", "definition": "The energy of the saddle less that of the reactants apart. It's negative where the saddle lies below the gas's level.", "eV": {"r²SCAN+rVV10": 1.02, "CCSD(T) on a cluster": 1.23, "HSE06-D3(BJ)": 1.21, "rev-vdW-DF2": 1.18, "RPBE": 2.01, "ωB97M-V": 1.16}, "agreement": "The slab's 4 methods with dispersion agree on the sign, and span 0.19 eV, or 19% of r²SCAN+rVV10's value. RPBE, without dispersion, has the same sign as r²SCAN+rVV10.", "zero_point_term_to_add_eV": {"r²SCAN+rVV10": 0.03}}, {"quantity": "reverse barrier", "definition": "The energy of the saddle less that of the path's end.", "eV": {"r²SCAN+rVV10": 0.45, "CCSD(T) on a cluster": 0.59, "HSE06-D3(BJ)": 0.46, "rev-vdW-DF2": 0.45, "RPBE": 0.6, "ωB97M-V": 0.53}, "agreement": "The slab's 4 methods with dispersion span 0.08 eV, or 18% of r²SCAN+rVV10's value.", "zero_point_term_to_add_eV": {"r²SCAN+rVV10": -0.01}}, {"quantity": "adsorption energy", "definition": "The energy of the adsorbed complex less that of the reactants apart. It's negative where the gas binds, before it reacts. Only places near the reacting sites were searched.", "eV": {"r²SCAN+rVV10": -0.78, "CCSD(T) on a cluster": -0.7, "HSE06-D3(BJ)": -0.74, "rev-vdW-DF2": -0.71, "RPBE": -0.21, "ωB97M-V": -0.69}, "agreement": "The slab's 4 methods with dispersion agree on the sign, and span 0.09 eV, or 12% of r²SCAN+rVV10's value. RPBE, without dispersion, has the same sign as r²SCAN+rVV10.", "zero_point_term_to_add_eV": {"r²SCAN+rVV10": 0.07}}, {"quantity": "reaction energy", "definition": "The energy of the path's end less that of the reactants apart. It's negative where the step releases energy. The product is the minimum in which this path ends, and may not be the lowest.", "eV": {"r²SCAN+rVV10": 0.57, "CCSD(T) on a cluster": 0.65, "HSE06-D3(BJ)": 0.75, "rev-vdW-DF2": 0.73, "RPBE": 1.41, "ωB97M-V": 0.63}, "agreement": "The slab's 4 methods with dispersion agree on the sign, and span 0.18 eV, or 32% of r²SCAN+rVV10's value. RPBE, without dispersion, has the same sign as r²SCAN+rVV10.", "zero_point_term_to_add_eV": {"r²SCAN+rVV10": 0.04}}, {"quantity": "reaction energy to the lowest product found", "definition": "The same equation's energy, to the lowest product of a separate search over sites and conformers, which a learned potential proposed and DFT relaxed. No path to that product was calculated. This case's series take this value. Its route or site: directly. In it O78 is bonded to H149 and Si66; Si85 is bonded to F145, F144, O77 and O148; O146 is bonded to C147; O148 is bonded to C147 and Si85; H149 is bonded to O78.", "eV": {"r²SCAN+rVV10": 0.05, "CCSD(T) on a cluster": 0.12, "HSE06-D3(BJ)": 0.18, "rev-vdW-DF2": 0.18, "RPBE": 0.88, "ωB97M-V": 0.1}, "agreement": "The slab's 4 methods with dispersion agree on the sign, and span 0.13 eV. RPBE, without dispersion, has the same sign as r²SCAN+rVV10."}], "rate_constants": {"about": "log₁₀ of rates in s⁻¹ over one saddle at one site, by harmonic transition-state theory. Each takes its method's energies, and r²SCAN+rVV10's quantum vibrations of the atoms that the zero-point terms cover, with those under 50 cm⁻¹ raised to that. The spread is that of the methods with dispersion. It isn't the whole error, since tunnelling, other paths, anharmonic motion and the other atoms' entropy are left out. None is given where a barrier is too low for the theory, or from a molecule that the method binds by under 3kT. They haven't been checked against measurements, and aren't rates of growth or etching.", "tables": [{"of": "From the gas over the saddle. It's for a free site and an ideal gas at 1 Torr, and holds while adsorbed molecules mostly desorb again. None is given where they would mostly fill the site.", "rates": [{"celsius": 25, "log10_per_second": {"r²SCAN+rVV10": -18.3, "CCSD(T) on a cluster": -21.9, "HSE06-D3(BJ)": -21.6, "rev-vdW-DF2": -21.0, "RPBE": -35.1, "ωB97M-V": -20.6}, "spread_in_decades": 3.6}, {"celsius": 250, "log10_per_second": {"r²SCAN+rVV10": -10.7, "CCSD(T) on a cluster": -12.8, "HSE06-D3(BJ)": -12.6, "rev-vdW-DF2": -12.2, "RPBE": -20.3, "ωB97M-V": -12.0}, "spread_in_decades": 2.1}, {"celsius": 600, "log10_per_second": {"r²SCAN+rVV10": -6.6, "CCSD(T) on a cluster": -7.8, "HSE06-D3(BJ)": -7.7, "rev-vdW-DF2": -7.5, "RPBE": -12.3, "ωB97M-V": -7.3}, "spread_in_decades": 1.2}]}, {"of": "From the adsorbed complex over the saddle. The molecule can desorb instead, so this doesn't rank gases by how readily they react.", "rates": [{"celsius": 25, "log10_per_second": {"r²SCAN+rVV10": -18.3, "CCSD(T) on a cluster": -20.5, "HSE06-D3(BJ)": -20.9, "rev-vdW-DF2": -19.8, "RPBE": -25.5, "ωB97M-V": -19.0}, "spread_in_decades": 2.6}, {"celsius": 250, "log10_per_second": {"r²SCAN+rVV10": -5.6, "CCSD(T) on a cluster": -6.9, "HSE06-D3(BJ)": -7.1, "rev-vdW-DF2": -6.5, "RPBE": -9.7, "ωB97M-V": -6.0}, "spread_in_decades": 1.5}, {"celsius": 600, "log10_per_second": {"r²SCAN+rVV10": 1.1, "CCSD(T) on a cluster": 0.4, "HSE06-D3(BJ)": 0.2, "rev-vdW-DF2": 0.6, "RPBE": null, "ωB97M-V": 0.9}, "spread_in_decades": 0.9}]}, {"of": "Backwards from the path's end over the saddle.", "rates": [{"celsius": 25, "log10_per_second": {"r²SCAN+rVV10": 4.4, "CCSD(T) on a cluster": 2.2, "HSE06-D3(BJ)": 4.2, "rev-vdW-DF2": 4.4, "RPBE": 1.8, "ωB97M-V": 3.1}, "spread_in_decades": 2.2}, {"celsius": 250, "log10_per_second": {"r²SCAN+rVV10": 7.5, "CCSD(T) on a cluster": 6.2, "HSE06-D3(BJ)": 7.4, "rev-vdW-DF2": 7.5, "RPBE": 6.0, "ωB97M-V": 6.8}, "spread_in_decades": 1.3}, {"celsius": 600, "log10_per_second": {"r²SCAN+rVV10": 9.1, "CCSD(T) on a cluster": 8.4, "HSE06-D3(BJ)": 9.0, "rev-vdW-DF2": 9.1, "RPBE": 8.2, "ωB97M-V": 8.7}, "spread_in_decades": 0.7}]}]}, "states": {"about": "All of these are r²SCAN+rVV10's, unless a key names another method. An atom's number is its place in the cell, and a bonded neighbour is any atom within about 1.3 times the sum of the covalent radii, which at a saddle can be a mere contact. Energies count from the surface before the step, with any arriving gas far away. An imaginary wavenumber is from DFT's curvature along a direction that the optimiser's model gave, so its size is a lower limit. Stiff vibrations are the harmonic ones above 1300 cm⁻¹, of the atoms around the reacting bonds alone. A slab's gap and edges are those of the whole thin slab at its k-points, surface states and underside included, so they aren't the material's own. Where a molecule has no bound empty level, its LUMO is a state of its box. The dipole is the whole cell's, and is positive where its positive end is on top.", "in_order": [{"state": "the surface before the step", "is": "a minimum", "lengths_Å": {"Si85–O78": 1.6}, "bonded_neighbours_Å": {"O78": "Si85 1.60, Si66 1.63", "Si85": "F145 1.58, F144 1.58, O77 1.59, O78 1.60"}, "bader_charges_e": {"O78": -1.68, "Si85": 3.38}, "gap_eV": {"r²SCAN+rVV10": 6.24, "HSE06-D3(BJ)": 7.43}, "band_edges_from_the_vacuum_eV": {"r²SCAN+rVV10": {"highest_filled": -8.18, "lowest_empty": -1.93}, "HSE06-D3(BJ)": {"highest_filled": -9.1, "lowest_empty": -1.68}}, "dipole_e_Å": -0.08, "angles_deg": {"Si85–O78–Si66": 138}}, {"state": "the arriving gas", "is": "a molecule of CH₂O₂", "lengths_Å": {"O146–H149": 0.97}, "stiff_vibrations_per_cm": [1304, 1403, 1809, 3030, 3708], "bonded_neighbours_Å": {"O146": "H149 0.97, C147 1.34", "O148": "C147 1.20", "H149": "O146 0.97"}, "bader_charges_e": {"O146": -1.15, "O148": -1.21, "H149": 0.59}, "homo_lumo_gap_eV": {"r²SCAN+rVV10": 6.06, "HSE06-D3(BJ)": 7.47}}, {"state": "the adsorbed complex", "is": "a minimum off the path, the lowest that was found with the gas whole, which may lie at another site", "energy_eV": -0.78, "lengths_Å": {"O146–H149": 0.99, "O148–H127": 1.59, "H149–O125": 1.74}, "stiff_vibrations_per_cm": [1429, 1465, 1778, 3006, 3334], "bonded_neighbours_Å": {"O125": "H131 0.98, Si91 1.63", "H127": "O121 1.00", "O146": "H149 0.99, C147 1.31", "O148": "C147 1.21", "H149": "O146 0.99"}, "bader_charges_e": {"O125": -1.48, "H127": 0.67, "O146": -1.19, "O148": -1.22, "H149": 0.65, "sum over the atoms from the gas": 0.02}, "gap_eV": {"r²SCAN+rVV10": 5.75, "HSE06-D3(BJ)": 6.92}, "dipole_e_Å": -0.34}, {"state": "the path's start", "is": "a minimum", "energy_eV": -0.55, "lengths_Å": {"Si85–O148": 2.97, "O78–H149": 3.08, "O146–H149": 0.98, "Si85–O78": 1.6}}, {"state": "the saddle", "is": "a saddle", "energy_eV": 1.02, "lengths_Å": {"Si85–O148": 1.81, "O78–H149": 1.04, "O146–H149": 1.48, "Si85–O78": 1.89}, "angles_deg": {"O78–Si85–O148": 82, "O146–H149–O78": 160, "Si85–O78–H149": 100}, "imaginary_wavenumber_per_cm": 50, "stiff_vibrations_per_cm": [1319, 1399, 1551, 1647, 2462, 3067], "bonded_neighbours_Å": {"O78": "H149 1.04, Si66 1.69, Si85 1.89", "Si85": "F145 1.59, F144 1.59, O77 1.64, O148 1.81, O78 1.89", "O146": "C147 1.23", "O148": "C147 1.30, Si85 1.81", "H149": "O78 1.04"}, "bader_charges_e": {"O78": -1.54, "Si85": 3.36, "O146": -1.23, "O148": -1.36, "H149": 0.64, "sum over the atoms from the gas": -0.14}, "gap_eV": {"r²SCAN+rVV10": 5.41, "HSE06-D3(BJ)": 6.83}, "dipole_e_Å": 0.08}, {"state": "the path's end", "is": "a minimum", "energy_eV": 0.57, "lengths_Å": {"Si85–O148": 1.66, "O78–H149": 0.98, "O146–H149": 1.81, "Si85–O78": 3.23}, "stiff_vibrations_per_cm": [1401, 1728, 3081, 3495], "bonded_neighbours_Å": {"O78": "H149 0.98, Si66 1.63", "Si85": "F145 1.56, F144 1.58, O77 1.60, O148 1.66", "O146": "C147 1.21", "O148": "C147 1.33, Si85 1.66", "H149": "O78 0.98"}, "bader_charges_e": {"O78": -1.47, "Si85": 3.37, "O146": -1.22, "O148": -1.41, "H149": 0.63, "sum over the atoms from the gas": -0.19}, "gap_eV": {"r²SCAN+rVV10": 5.75, "HSE06-D3(BJ)": 7.19}, "dipole_e_Å": 0.06}]}, "structures": {"about": "Positions in Å of the reacting groups and the atoms that hold them, with the vacuum along +z. The minima and saddles are r²SCAN+rVV10's. The slab is periodic in its plane, so two bonded atoms may be printed a cell apart.", "the path's start": "Si66 4.17 1.01 12.51; O77 1.46 -1.00 13.01; O78 3.74 0.05 13.75; Si85 2.47 -0.80 14.23; F144 1.69 -0.04 15.38; F145 2.97 -2.18 14.80; O146 3.75 1.87 16.91; C147 4.38 0.72 17.17; O148 4.18 -0.33 16.63; H149 3.06 1.79 16.20; H150 5.13 0.88 17.95", "the saddle": "Si66 4.11 0.95 12.53; O77 1.60 -1.12 13.17; O78 3.57 0.11 13.89; Si85 2.18 -0.90 14.69; F144 1.47 0.37 15.36; F145 1.44 -2.11 15.41; O146 4.31 0.84 16.15; C147 4.09 -0.29 16.58; O148 3.46 -1.22 15.93; H149 3.95 0.58 14.73; H150 4.46 -0.59 17.57", "the path's end": "Si66 4.22 1.02 12.45; O77 1.26 -1.17 13.57; O78 3.98 0.02 13.72; Si85 1.31 -1.08 15.17; F144 1.06 0.41 15.65; F145 0.37 -2.01 15.99; O146 3.85 0.39 16.37; C147 3.63 -0.78 16.54; O148 2.78 -1.50 15.81; H149 3.75 0.44 14.57; H150 4.14 -1.39 17.29"}, "run_times": ["r²SCAN+rVV10 relaxation, with the learned potential PET-MAD choosing the steps, 8 runs (145 to 150 atoms): 48 to 177 s each on 16 vCPUs (AMD EPYC, Intel Xeon, Intel Xeon 6975P-C).", "r²SCAN+rVV10 single point, with a search for lower electronic states, 11 runs (145 to 150 atoms): 48 to 184 s each on 16 vCPUs (AMD EPYC, AMD EPYC 9755, Intel Xeon).", "search for the lowest product with the learned potential PET-MAD and D3(BJ) (150 atoms): 658 s on 16 vCPUs (Intel Xeon).", "search for the step's paths with the learned potential PET-MAD and D3(BJ) (150 atoms): 4,922 s on 16 vCPUs (Intel Xeon).", "starts for a second search with the learned potential PET-MAD and D3(BJ) (150 atoms): 249 s on 8 vCPUs (Intel Xeon).", "searches for saddles and their ends with a learned potential, and not DFT (150 atoms): 53 s on one shared H100.", "single points on a second search's paths with the learned potential PET-MAD and D3(BJ) (150 atoms): 165 s on 4 vCPUs (Intel Xeon).", "r²SCAN+rVV10 relaxation of a molecule in the DFT code, with the learned potential PET-MAD choosing the steps (5 atoms): 72 s on 8 vCPUs (Intel Xeon).", "r²SCAN+rVV10 single point of a molecule in the DFT code, with a search for lower electronic states (5 atoms): 60 s on 8 vCPUs (Intel Xeon).", "r²SCAN+rVV10 search for saddles and their ends in the DFT code, with the learned potential PET-MAD choosing the steps (150 atoms): 878 s on 16 vCPUs (AMD EPYC).", "first guesses at the step's saddles with the learned potential PET-MAD and D3(BJ) (150 atoms): 421 s on 16 vCPUs (AMD EPYC).", "relaxations with a learned potential, and not DFT (150 atoms): 48 s on one shared H100.", "checks of the proposed structures with the learned potential PET-MAD and D3(BJ) (150 atoms): 49 s on 8 vCPUs (AMD EPYC).", "rev-vdW-DF2 single point, with a search for lower electronic states, 2 runs (145 to 150 atoms): 33 to 57 s each on 16 vCPUs (AMD EPYC).", "RPBE single point, with a search for lower electronic states, 2 runs (145 to 150 atoms): 23 to 65 s each on 16 vCPUs (AMD EPYC, Intel Xeon).", "HSE06-D3(BJ) single point, with a search for lower electronic states (150 atoms): 207 s on 16 vCPUs (AMD EPYC).", "ωB97M-V single point, with a search for lower electronic states (150 atoms): 543 s on 16 vCPUs (AMD EPYC).", "rev-vdW-DF2 single point of a molecule in the DFT code, with a search for lower electronic states (5 atoms): 76 s on 8 vCPUs (Intel Xeon).", "RPBE single point of a molecule in the DFT code, with a search for lower electronic states (5 atoms): 61 s on 8 vCPUs (Intel Xeon).", "HSE06-D3(BJ) single point of a molecule in the DFT code, with a search for lower electronic states (5 atoms): 24 s on 8 vCPUs (Intel Xeon).", "ωB97M-V single point of a molecule in the DFT code, with a search for lower electronic states (5 atoms): 79 s on 8 vCPUs (Intel Xeon).", "HSE06-D3(BJ) single point, with a search for lower electronic states (145 atoms): 14 s on one H200.", "ωB97M-V single point, with a search for lower electronic states (145 atoms): 25 s on one H200.", "rev-vdW-DF2 single points on 3 structures in the DFT code, with a search for lower electronic states (150 atoms): 124 s on 16 vCPUs (AMD EPYC).", "RPBE single points on 3 structures in the DFT code, with a search for lower electronic states (150 atoms): 175 s on 16 vCPUs (Intel Xeon).", "HSE06-D3(BJ) single points on 3 structures in the DFT code, with a search for lower electronic states (150 atoms): 540 s on 16 vCPUs (AMD EPYC).", "ωB97M-V single points on 3 structures in the DFT code, with a search for lower electronic states (150 atoms): 1,957 s on 16 vCPUs (AMD EPYC).", "r²SCAN+rVV10 force constants by finite differences in the DFT code, 4 runs (145 to 150 atoms): 242 to 1,435 s each on 16 vCPUs (AMD EPYC, Intel Xeon).", "r²SCAN+rVV10 force constants by finite differences in the DFT code (5 atoms): 226 s on 8 vCPUs (Intel Xeon).", "single points of a molecule or a capped cluster in HSE06-D3(BJ), ωB97M-V, r²SCAN+rVV10, in a triple-zeta basis, in the DFT code, 6 runs (5 to 15 atoms): 4 to 38 s each on 8 vCPUs (AMD EPYC, AMD EPYC 9755, Intel Xeon).", "CCSD(T) of a molecule or a capped cluster in a triple-zeta basis, with MP2 in a quadruple-zeta one, in the DFT code, 5 runs (10 to 15 atoms): 25 to 122 s each on 16 vCPUs (AMD EPYC, AMD EPYC 9755, Intel Xeon).", "CCSD(T) of a molecule or a capped cluster in a triple-zeta basis, with MP2 in a quadruple-zeta one, in the DFT code (5 atoms): 16 s on 8 vCPUs (Intel Xeon)."]}